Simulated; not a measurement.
{"formula": "Sr2YbIrO6", "space_group": "P2_1/c", "property": "magnetic ground state among collinear orders", "method": {"name": "r²SCAN", "program": "dft", "known_error": "On compounds of Ce, Yb and the actinides in our tests, it told rightly whether a magnet has a net moment or is an antiferromagnet in 29 of 41, and gave moments to 30 of 43 that have no magnetic order. Its competing phases and elements may have used any of our builds. Put on one zero, their energies agreed within 0.13 meV per atom in nine of ten, but about one magnetic run in fifty ended in another state."}, "notes": ["The moments are spins alone, and a site's is that within a sphere whose radius is about 0.4 of its atom's shortest bond. That holds only a third to three quarters of a 4d or 5d ion's spin.", "A label such as O1 counts that element's sites, in the structure's order.", "The values with spin–orbit coupling rest on a further run, with no atom moved and the spins started along c. All the others leave it out.", "r²SCAN binds trivalent Yb too weakly, by about 0.6 eV for each Yb atom beyond its usual error, and divalent YbCl₂ by 0.4, in our tests against measurement. It also puts Yb's filled 4f levels too high, which narrows the gap of a compound of divalent Yb or closes it.", "The magnetic orders were compared without spin–orbit coupling, which is strong on Ir, and can change which is lowest.", "r²SCAN can give a metal moments that are too large, or that the real one lacks, and can choose the wrong order."], "caution": "Some of these results are doubtful; see the notes after them.", "values": {"magnetic_order": "ferromagnetic", "kind_of_order_is_decided_in_this_method": true, "net_moment_μB_per_formula_unit": 3.0, "magnetisation_T": 0.26, "site_moments_μB": {"Yb": 0.85, "Ir": 0.89, "O1": 0.13, "O2": 0.15, "O3": 0.13}, "spin_polarisation_at_fermi_level_percent": -100, "whole_band_gap_of_the_insulating_spin_eV": 3.51, "with_spin_orbit": {"sizes_of_spin_moments_μB": {"Yb": 0.8, "Ir": 0.77}, "net_spin_moment_μB_per_formula_unit": 2.67}, "without_it_on_the_same_k_points": {"sizes_of_spin_moments_μB": {"Yb": 0.85, "Ir": 0.88}, "net_spin_moment_μB_per_formula_unit": 3.0}, "list_of_orders": [{"order": "parallel spins", "energy_meV_per_magnetic_atom": 0}, {"order": "spins opposed in 1/3 of the Ir–Ir pairs at 5.75 Å and half of the Ir–Yb pairs at 7.03 Å", "energy_meV_per_magnetic_atom": 13.1}, {"order": "spins opposed in half of the Ir–Ir pairs at 5.75 Å and none of the Ir–Yb pairs at 7.03 Å", "energy_meV_per_magnetic_atom": 20}, {"order": "Ir opposed to Yb (spins opposed in none of the Ir–Ir pairs at 5.75 Å and all of the Ir–Yb pairs at 7.03 Å)", "energy_meV_per_magnetic_atom": 31}]}, "structure": {"cell": {"a": 5.756, "b": 5.755, "c": 9.936, "beta": 125.03}, "sites": [["Sr", "4e", 0.2572, 0.03, 0.7515], ["Yb", "2a", 0, 0, 0], ["Ir", "2d", 0.5, 0, 0.5], ["O", "4e", 0.1973, 0.0122, 0.2637], ["O", "4e", 0.2664, 0.7031, 0.0339], ["O", "4e", 0.333, 0.229, 0.0359]], "relaxed_in": "r²SCAN", "starting_structure": "a guess, made by putting other elements into another crystal's structure, and relaxing or resizing it with learned potentials"}, "ground_state": {"method": "r²SCAN", "program": "dft", "energy_above_hull_meV_per_atom": 0}, "notes_on_the_results": {"notes": ["By their coarse meshes of k-points, the list's energies can be several meV off.", "The polarisation is averaged over about 0.1 eV, and is negative since it favours the minority spin.", "This is the lowest state found from 20 collinear starts. The list's distances and energies, per Yb or Ir atom, are from rougher runs with fewer k-points, on the structure relaxed from parallel spins. With the two compared states relaxed and with the full k-points, the best other state of short period (spins opposed in 2/3 of the Ir–Ir pairs at 5.75 Å and all of Ir–Yb at 7.03 Å) lies 15.1 meV per Yb or Ir atom higher. An order that turns over less often, as with two layers up and two down, or unevenly, as with one spin in four, lies closer to parallel spins, at +11.9 meV per Yb or Ir atom with the full k-points, but isn't counted as the best other state. The list leaves out further states, from +21 up.", "It is a half-metal, with its gap in the majority spin.", "With an open 4f shell on Yb, the crystal may really have a gap: in our tests r²SCAN left none in NaYbS₂, to which HSE06 gave 2.2 eV."]}}